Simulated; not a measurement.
{"formula": "AgTe3", "space_group": "Im-3m", "property": "electron–phonon coupling and superconductivity", "method": {"name": "An attempt at harmonic phonons and their coupling to the electrons by linear response in PBEsol, with spin–orbit coupling, and then at the isotropic Eliashberg equations, with an assumed μ* of 0.13, the conventional value (arXiv:cond-mat/9604124), which we take at the phonons' root mean square energy", "program": "dft"}, "notes": ["The second relaxation and the linear response have no dispersion forces.", "The second relaxation has no spin–orbit coupling.", "It's in PBEsol since we don't run r²SCAN's linear response with spin–orbit coupling.", "The remaining notes are on the crystal's structure and ground state.", "The measured crystal that matches it was made under high pressure, and may be only metastable at normal pressure."], "caution": "Some of these results are doubtful; see the notes after them.", "values": {"electron_phonon_coupling_lambda": null, "superconducting_temperature_K": null}, "structure": {"cell": {"a": 6.074}, "sites": [["Ag", "2a", 0, 0, 0], ["Te", "6b", 0, 0.5, 0.5]], "relaxed_in": "r²SCAN+rVV10", "starting_structure": "a measured one from the Crystallography Open Database"}, "ground_state": {"method": "r²SCAN+rVV10", "program": "dft", "energy_above_hull_meV_per_atom": 11, "magnetic_order": "none"}, "notes_on_the_results": {"notes": ["No value is given. In PBEsol it has an imaginary harmonic phonon, of 3.2i meV at q = (0.5, 0.5, 0.5) in the reciprocal axes of the cell that is given. The crystal may distort, or be held by its atoms' own motion, or the functional may be wrong. A mode this small can also come from too few k-points. Over the two modes of that frequency, Te has 100% of the atoms' mean square displacement. Of the mean square motion between Te and its nearest neighbours (Te and Ag), 20% is along the bonds and the rest across them. There were 2 runs, in which the phonons' mesh, the k-points and the Fermi surface's mesh stood for supercells of the following widths. At 16, 31 and 83 Å, some phonons came out imaginary between the calculated wavevectors, and λ was 1.04. At 21, 42 and 94 Å, a calculated phonon was imaginary, at 3.2i meV. The last run that gave numbers is the one at 16, 31 and 83 Å.", "The run's numbers follow all the same. They may be far off.", "The DFT code relaxed the crystal again in PBEsol, where its volume is 2.6% smaller. Linear response gave its harmonic phonons and their coupling to the electrons, with spin–orbit coupling, on a mesh that stands for a supercell 16 Å wide. The electrons' smearing of 0.4 eV, with which the phonons were calculated, can hide a weak charge-density wave. For the sums over the Fermi surface, the phonons and their coupling were interpolated onto a much denser mesh.", "Coupling: λ = 1.04, with 0.53 states per eV per atom at PBEsol's Fermi level. The phonons that couple have a logarithmic mean of 7.4 meV and a root mean square of 9.0 meV, so λ⟨ω²⟩ = 85 meV². That product goes inversely as the mass of the atoms that move, so it weighs light atoms most, and compares the strength of scattering only between crystals of like masses. The highest phonon is 16.5 meV.", "Phonons under 7.7 meV give half of λ. By wavevector, the 41% of the zone that couples most strongly gives half. The three lowest of the 12 branches give 40%. By the atoms that move, Ag gives 0.19 and Te gives 0.84.", "Transition: the isotropic Eliashberg equations give 5.3 K with an assumed repulsion of μ* = 0.13 at the phonons' root mean square energy, 6.4 K with 0.10 and 4.4 K with 0.16. McMillan's formula gives 5.4 K, and Allen and Dynes's 5.8 K.", "The anisotropic equations, which let the gap vary over the Fermi surface as it can in a clean crystal, and follow the density of states away from the Fermi level, give 5.7 K. At a quarter of that temperature, the middle 90% of the states at the Fermi level have gaps of 0.79 to 1.17 meV, a spread of 40% of their mean.", "The coupling makes the electrons 1 + λ = 2.04 times as heavy, and with that their heat capacity over the temperature is γ = 10.11 mJ/(mol K²) per formula unit. The bands alone give a plasma energy of E = 6.3 eV and a Fermi speed of v = 0.88 × 10⁶ m/s, in the mean over directions. Without defects, the London penetration depth is then ħc√(1 + λ)/E = 45 nm. Mitrović's fit gives a superconducting gap of Δ = 0.89 meV for the isotropic transition, and so a coherence length of ħv/(πΔ(1 + λ)) = 102 nm.", "With an eighth of the points on the mesh for the Fermi surface, λ comes out 5% higher, and the transition 0.5 K higher. That is usually mostly the coarser mesh's own error, and no error bar. The full mesh's density of states is within 3% of the converged one. These numbers are from the run at 16, 31 and 83 Å. The phonons were calculated directly at none of the wavevectors that would double the primitive cell, so an instability there could be missed. The usual correction of the interpolated phonons, from a finer mesh of k-points, couldn't be had, so they are interpolated plainly, which can put λ a fifth or more off.", "The remaining notes are on the crystal's structure and ground state.", "The crystal's relaxation began in space group R3m with 4 atoms in the primitive cell, and ended within 0.03 Å of the higher symmetry of space group Im-3m."], "on_the_method": {"known_error": "In our tests on 11 heavy superconductors it gave 0.4 to 3.4 times the measured transition temperatures, and typically 0.8 times. Those runs had passed the checks that this one failed."}}, "run_times": {"this_property": ["PBEsol single point (4 atoms, 5×5×5 k-mesh): 4 s on 4 vCPUs (AMD EPYC).", "PBEsol relaxation, 2 runs (4 atoms): 7 s (7×7×7 k-mesh, 5 steps) and 13 s (13×13×13 k-mesh, 4 steps) on 4 vCPUs (AMD EPYC).", "PBEsol+SOC DFPT electron–phonon coupling with its ground state, Boltzmann resistivity and Eliashberg equations (4 atoms, 6×6×6 k-mesh, 3×3×3 q-mesh, 16×16×16 fine k- and q-mesh): 4.5 min on 60 vCPUs (Intel Xeon).", "PBEsol+SOC DFPT electron–phonon coupling with its ground state, Boltzmann resistivity and Eliashberg equations, stopped early after an imaginary phonon (4 atoms, 8×8×8 k-mesh, 4×4×4 q-mesh): 2.1 min on 60 vCPUs (Intel Xeon).", "Together these used 6.6 vCPU-hours."]}}